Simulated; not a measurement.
{"formula": "NaLa2OsO6", "space_group": "P2_1/c", "property": "surface energy and band edges", "of": {"face": "(0 1 0)", "termination": "O, with O at 0.61 Å beneath it as cut"}, "method": {"name": "r²SCAN on a slab, with HSE06 for the band edges that are marked so", "program": "dft", "known_error": "Magnets with a gap are untested, and on ten faces of other crystals ionisation energies were on average 0.8 eV too low in r²SCAN and 0.4 eV off in HSE06, and up to 1.7 and 1.1 too low."}, "notes": ["The slab was started in the crystal's magnetic order, and no other was tried at the face.", "The band edges are the crystal's own, and leave out the face's states in the gap.", "The moments are sizes, for each element's outermost atoms, however deep those lie. Each is within a sphere whose radius is about 0.4 of its atom's shortest bond, so a change in that bond at the face changes the value by that alone.", "The cut isn't flat, but goes round some atoms.", "The cut breaks 17.7 La–O (2.44 to 2.90 Å) and 8.8 Na–O (2.30 to 2.33 Å) bonds per nm², for the two new faces together.", "The slab's atoms weren't shaken in DFT, so any distortion that orders the orbitals at the face may have been missed. In our tests with a U on six faces whose ions have a choice of orbitals, shaking lowered two surface energies, by 12 and 23%.", "The slab is bare and stoichiometric. A learned potential (PET-OMat) chose its cut and starting positions, from which r²SCAN relaxed it, with its middle held. A reconstruction may have been missed.", "The remaining notes are on the crystal's structure and ground state.", "With spin–orbit coupling a gap in r²SCAN is usually too narrow, so it needn't be nearer the real one than the gap without.", "The magnetic orders were compared without spin–orbit coupling, which is strong on Os, and can change which is lowest.", "r²SCAN can choose the wrong magnetic order, or give one to a crystal that really has none."], "caution": "The crystal's structure or ground state is in some doubt; see the notes after the results.", "values": {"surface_energy_J_per_m2": 1.26, "ionisation_energy_eV": 4.7, "electron_affinity_eV": 3.34, "ionisation_energy_hse06_eV": 5.57, "electron_affinity_hse06_eV": 2.99, "gap_at_face_eV": 0.98, "filled_surface_states_above_valence_top_eV": 0.38, "tensile_surface_stress_averaged_over_directions_N_per_m": -0.2, "outer_atoms_move_out_from_slab_middle_A": {"O": -0.22}, "moment_within_spheres_of_topmost_atoms_μB": {"Os": 1.21}, "their_moment_within_spheres_in_the_crystal_μB": {"Os": 1.36}}, "structure": {"cell": {"a": 5.619, "b": 5.951, "c": 9.771, "beta": 124.52}, "sites": [["Na", "2a", 0, 0, 0], ["La", "4e", 0.2311, 0.0641, 0.7476], ["Os", "2d", 0.5, 0, 0.5], ["O", "4e", 0.1638, 0.176, 0.4511], ["O", "4e", 0.269, 0.7215, 0.4383], ["O", "4e", 0.3765, 0.0425, 0.269]], "relaxed_in": "r²SCAN", "starting_structure": "a measured one from the Crystallography Open Database", "slab": {"atoms": 120, "thickness_A": 17.9, "surface_cell": {"a": 8.05, "b": 11.24, "gamma": 90.6}}}, "ground_state": {"method": "r²SCAN", "program": "dft", "energy_above_hull_meV_per_atom": 0, "magnetic_order": "antiferromagnetic"}, "notes_on_the_results": {"notes": ["The values leave out spin–orbit coupling, which takes the crystal's gap from 1.36 to 1.22 eV, and can move both band edges.", "Another cut of this face gives 1.26 J/m².", "The remaining notes are on the crystal's structure and ground state.", "The ground state's band edges weren't searched for again with spin–orbit coupling, so its gap with that may be too wide.", "Without a U, the gap in r²SCAN of a compound with moments on an open d shell can be several times too narrow."]}, "run_times": {"this_property": ["The learned potential PET-OMat, first guess at the structure, which DFT may not use (40 atoms): 10 s on 4 vCPUs (AMD EPYC).", "The learned potential PET-OMat, screening and relaxations of candidate slabs, 5 runs: from 1.9 min (at most 96 atoms, 1 face) to 14 min (at most 200 atoms, 8 faces) on 16 vCPUs, summing to 27 min.", "r²SCAN relaxation in a fixed cell, 8 runs (spin-polarised, cell with vacuum): from 91 s (80 atoms, 4 k-points, 6 steps) to 3.2 min (120 atoms, 6 k-points, 7 steps) on 16 vCPUs, summing to 18 min.", "r²SCAN single point, 19 runs (spin-polarised): from 13 s (40 atoms, 30 k-points) to 6.1 min (120 atoms, 9 k-points, cell with vacuum) on 16 vCPUs, summing to 36 min.", "r²SCAN single point (120 atoms, 49 k-points, spin-polarised, cell with vacuum): 5.4 min on 32 vCPUs (AMD EPYC).", "r²SCAN single point with band energies, 5 runs (spin-polarised): from 11 s (40 atoms, 16 k-points, bands at 1 k-point) to 7.8 min (120 atoms, 12 k-points, bands at 17 k-points, cell with vacuum) on 16 vCPUs (AMD EPYC), summing to 24 min.", "HSE06 single point with band energies (40 atoms, 16 k-points, bands at 1 k-point, spin-polarised): 50 s on 32 vCPUs (Intel Xeon).", "HSE06 single point, 4 runs (80 atoms, 4 k-points, spin-polarised, cell with vacuum): 4.2 to 9.8 min each on 16 vCPUs, summing to 24 min.", "Together these used 38 vCPU-hours.", "These runs were for 6 cuts of its faces together."]}}